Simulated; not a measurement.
{"formula": "Sr3TiO5", "space_group": "I4/mcm", "property": "shifts of the vibrations at Γ with pressure", "method": {"name": "harmonic modes at Γ, from force constants by perturbation theory in r²SCAN, in cells with 2% less and more volume, with the shape and atoms relaxed", "program": "The DFT code, with our own scripts for the modes and their slopes", "known_error": "In our tests on 14 insulators without moments, half of 62 measured slopes, all under 10 cm⁻¹ per GPa, were met within 0.4, and nine in ten within 1.1."}, "notes": ["A Grüneisen parameter is −d ln ν/d ln V, and a slope is that times the frequency over the bulk modulus, both at zero pressure and 0 K.", "A line whose frequency is imaginary or zero is given no shift.", "In our tests, two codes' Grüneisen parameters differed by up to 0.15 for lines above 170 cm⁻¹, and mostly by up to 0.4 for those from 90 to 150, and none under 90 was compared. For a line near 90 cm⁻¹ that pressure softens fast, they were −5.9 and −4.4.", "Polar modes are taken at their transverse frequencies.", "A negative frequency is an imaginary one.", "Wavevectors q are in the reciprocal axes of the conventional cell.", "The remaining notes are on the crystal's structure and ground state.", "In a wide-gap oxide of Ti, V, Nb, Ta, Mo or W, the gap in r²SCAN is typically 0 to 15% below the measured edge of absorption, by our tests."], "caution": "Some of these results are doubtful; see the notes after them.", "values": {"highest_mode_slope_cm-1_per_GPa": null, "highest_mode_gruneisen_parameter": null, "least_gruneisen_parameter_of_modes_from_50_cm-1": null, "modes": [{"frequency_cm-1": -80, "symmetry": "A2u", "allowed_in": "infrared", "gruneisen_parameter": null, "slope_cm-1_per_GPa": null, "kinetic_energy_and_motion": "Sr 61%, O 36%"}, {"frequency_cm-1": -38, "symmetry": "A2g", "allowed_in": "neither Raman nor infrared", "gruneisen_parameter": null, "slope_cm-1_per_GPa": null, "kinetic_energy_and_motion": "Sr 82%, O 18%"}, {"frequency_cm-1": 57, "symmetry": "Eu", "allowed_in": "infrared", "gruneisen_parameter": null, "slope_cm-1_per_GPa": null, "kinetic_energy_and_motion": "O 82%, Sr 17%; turns TiO₄ groups"}, {"frequency_cm-1": 86, "symmetry": "B1g", "allowed_in": "Raman", "gruneisen_parameter": null, "slope_cm-1_per_GPa": null, "kinetic_energy_and_motion": "Sr 100%"}, {"frequency_cm-1": 90, "symmetry": "Eg", "allowed_in": "Raman", "gruneisen_parameter": null, "slope_cm-1_per_GPa": null, "kinetic_energy_and_motion": "Sr 97%"}, {"frequency_cm-1": 103, "symmetry": "Eu", "allowed_in": "infrared", "gruneisen_parameter": null, "slope_cm-1_per_GPa": null, "kinetic_energy_and_motion": "Sr 73%, O 24%"}, {"frequency_cm-1": 108, "symmetry": "A2g", "allowed_in": "neither Raman nor infrared", "gruneisen_parameter": null, "slope_cm-1_per_GPa": null, "kinetic_energy_and_motion": "Sr 52%, O 48%"}, {"frequency_cm-1": 112, "symmetry": "B2u", "allowed_in": "neither Raman nor infrared", "gruneisen_parameter": null, "slope_cm-1_per_GPa": null, "kinetic_energy_and_motion": "O 100%; turns TiO₄ groups"}, {"frequency_cm-1": 113, "symmetry": "Eg", "allowed_in": "Raman", "gruneisen_parameter": null, "slope_cm-1_per_GPa": null, "kinetic_energy_and_motion": "Sr 64%, Ti 22%"}, {"frequency_cm-1": 128, "symmetry": "A1u", "allowed_in": "neither Raman nor infrared", "gruneisen_parameter": null, "slope_cm-1_per_GPa": null, "kinetic_energy_and_motion": "O 100%"}, {"frequency_cm-1": 143, "symmetry": "B1u", "allowed_in": "neither Raman nor infrared", "gruneisen_parameter": null, "slope_cm-1_per_GPa": null, "kinetic_energy_and_motion": "Sr 99%"}, {"frequency_cm-1": 145, "symmetry": "Eu", "allowed_in": "infrared", "gruneisen_parameter": null, "slope_cm-1_per_GPa": null, "kinetic_energy_and_motion": "Sr 53%, O 37%"}, {"frequency_cm-1": 148, "symmetry": "A1g", "allowed_in": "Raman", "gruneisen_parameter": null, "slope_cm-1_per_GPa": null, "kinetic_energy_and_motion": "Sr 99%"}, {"frequency_cm-1": 160, "symmetry": "Eg", "allowed_in": "Raman", "gruneisen_parameter": null, "slope_cm-1_per_GPa": null, "kinetic_energy_and_motion": "O 80%, Sr 17%"}, {"frequency_cm-1": 168, "symmetry": "B2g", "allowed_in": "Raman", "gruneisen_parameter": null, "slope_cm-1_per_GPa": null, "kinetic_energy_and_motion": "Sr 68%, Ti 20%"}, {"frequency_cm-1": 172, "symmetry": "Eu", "allowed_in": "infrared", "gruneisen_parameter": null, "slope_cm-1_per_GPa": null, "kinetic_energy_and_motion": "Sr 84%, O 16%"}, {"frequency_cm-1": 181, "symmetry": "A2u", "allowed_in": "infrared", "gruneisen_parameter": null, "slope_cm-1_per_GPa": null, "kinetic_energy_and_motion": "O 71%, Sr 19%"}, {"frequency_cm-1": 183, "symmetry": "Eg", "allowed_in": "Raman", "gruneisen_parameter": null, "slope_cm-1_per_GPa": null, "kinetic_energy_and_motion": "O 69%, Ti 18%"}, {"frequency_cm-1": 213, "symmetry": "A2u", "allowed_in": "infrared", "gruneisen_parameter": null, "slope_cm-1_per_GPa": null, "kinetic_energy_and_motion": "O 54%, Sr 44%"}, {"frequency_cm-1": 239, "symmetry": "A2g", "allowed_in": "neither Raman nor infrared", "gruneisen_parameter": null, "slope_cm-1_per_GPa": null, "kinetic_energy_and_motion": "Sr 66%, O 34%"}, {"frequency_cm-1": 244, "symmetry": "B2g", "allowed_in": "Raman", "gruneisen_parameter": null, "slope_cm-1_per_GPa": null, "kinetic_energy_and_motion": "O 50%, Sr 27%, Ti 22%; shifts TiO₄ groups"}, {"frequency_cm-1": 255, "symmetry": "B1g", "allowed_in": "Raman", "gruneisen_parameter": null, "slope_cm-1_per_GPa": null, "kinetic_energy_and_motion": "O 100%; bends TiO₄ groups"}, {"frequency_cm-1": 269, "symmetry": "B1u", "allowed_in": "neither Raman nor infrared", "gruneisen_parameter": null, "slope_cm-1_per_GPa": null, "kinetic_energy_and_motion": "O 99%; bends TiO₄ groups"}, {"frequency_cm-1": 302, "symmetry": "Eu", "allowed_in": "infrared", "gruneisen_parameter": null, "slope_cm-1_per_GPa": null, "kinetic_energy_and_motion": "O 75%, Ti 21%"}, {"frequency_cm-1": 305, "symmetry": "Eu", "allowed_in": "infrared", "gruneisen_parameter": null, "slope_cm-1_per_GPa": null, "kinetic_energy_and_motion": "O 90%"}, {"frequency_cm-1": 343, "symmetry": "Eg", "allowed_in": "Raman", "gruneisen_parameter": null, "slope_cm-1_per_GPa": null, "kinetic_energy_and_motion": "O 68%, Ti 22%; bends TiO₄ groups"}, {"frequency_cm-1": 344, "symmetry": "A2u", "allowed_in": "infrared", "gruneisen_parameter": null, "slope_cm-1_per_GPa": null, "kinetic_energy_and_motion": "O 53%, Ti 38%; bends TiO₄ groups"}, {"frequency_cm-1": 357, "symmetry": "A1u", "allowed_in": "neither Raman nor infrared", "gruneisen_parameter": null, "slope_cm-1_per_GPa": null, "kinetic_energy_and_motion": "O 100%; bends TiO₄ groups"}, {"frequency_cm-1": 367, "symmetry": "A1g", "allowed_in": "Raman", "gruneisen_parameter": null, "slope_cm-1_per_GPa": null, "kinetic_energy_and_motion": "O 99%; bends TiO₄ groups"}, {"frequency_cm-1": 400, "symmetry": "B2g", "allowed_in": "Raman", "gruneisen_parameter": null, "slope_cm-1_per_GPa": null, "kinetic_energy_and_motion": "O 70%, Ti 25%; bends TiO₄ groups"}, {"frequency_cm-1": 407, "symmetry": "Eu", "allowed_in": "infrared", "gruneisen_parameter": null, "slope_cm-1_per_GPa": null, "kinetic_energy_and_motion": "O 83%, Ti 15%"}, {"frequency_cm-1": 750, "symmetry": "Eg", "allowed_in": "Raman", "gruneisen_parameter": null, "slope_cm-1_per_GPa": null, "kinetic_energy_and_motion": "O 66%, Ti 33%; stretches Ti–O antisymmetrically"}, {"frequency_cm-1": 750, "symmetry": "Eu", "allowed_in": "infrared", "gruneisen_parameter": null, "slope_cm-1_per_GPa": null, "kinetic_energy_and_motion": "O 73%, Ti 27%; stretches Ti–O antisymmetrically"}, {"frequency_cm-1": 751, "symmetry": "B2g", "allowed_in": "Raman", "gruneisen_parameter": null, "slope_cm-1_per_GPa": null, "kinetic_energy_and_motion": "O 68%, Ti 32%; stretches Ti–O antisymmetrically"}, {"frequency_cm-1": 752, "symmetry": "A2u", "allowed_in": "infrared", "gruneisen_parameter": null, "slope_cm-1_per_GPa": null, "kinetic_energy_and_motion": "O 65%, Ti 34%; stretches Ti–O antisymmetrically"}, {"frequency_cm-1": 800, "symmetry": "A1g", "allowed_in": "Raman", "gruneisen_parameter": null, "slope_cm-1_per_GPa": null, "kinetic_energy_and_motion": "O 100%; stretches Ti–O symmetrically"}, {"frequency_cm-1": 804, "symmetry": "B1u", "allowed_in": "neither Raman nor infrared", "gruneisen_parameter": null, "slope_cm-1_per_GPa": null, "kinetic_energy_and_motion": "O 100%; stretches Ti–O symmetrically"}], "bulk_modulus_GPa": 83, "percent_change_of_axes_for_1_percent_of_volume": {"a": 0.4, "c": 0.2}}, "structure": {"cell": {"a": 6.897, "c": 11.448}, "sites": [["Sr", "4a", 0, 0, 0.25], ["Sr", "8h", 0.1791, 0.6791, 0], ["Ti", "4b", 0, 0.5, 0.25], ["O", "4c", 0, 0, 0], ["O", "16l", 0.1453, 0.6453, 0.3474]], "relaxed_in": "r²SCAN", "starting_structure": "a calculated one from the Alexandria database"}, "ground_state": {"method": "r²SCAN", "program": "dft", "energy_above_hull_meV_per_atom": 64, "magnetic_order": "none"}, "notes_on_the_results": {"notes": ["An imaginary frequency means that in r²SCAN the crystal would distort along that vibration. Moving the atoms along the vibration at 80i cm⁻¹ would lower the space group to I4cm.", "No shift counts as a value, since the structure is unstable as calculated.", "Its harmonic spectrum, by frozen waves, has a mode of 131i cm⁻¹ at the zone-boundary point q = (0, 0, 1), so the crystal may distort at 0 K, and all of this is for the undistorted structure."]}, "run_times": {"this_property": ["r²SCAN relaxation in a fixed cell, 5 runs (18 atoms, 144 k-points): from 8 s (1 step) to 16 s (4 steps) on 16 vCPUs (AMD EPYC), summing to 61 s.", "r²SCAN DFPT Γ-point phonons with their ground state, 3 runs (18 atoms, 32 k-points): 23 to 33 s each on 16 vCPUs (AMD EPYC), summing to 82 s.", "Together these used 38 vCPU-minutes."]}}